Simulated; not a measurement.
{"film": "amorphous In–Ga–Zn oxide (In:Ga:Zn = 1:4:1)", "defect": "an added water molecule", "series": "Water molecules in amorphous In–Ga–Zn oxide (In:Ga:Zn = 1:4:1), from site to site", "method": "Plane-wave PAW DFT in our DFT code, at the one k-point (¼, ¼, ¼) and at the film's own fixed lattice. r²SCAN found the structures, with the middle of a smooth cutoff at 330 eV in the searches and then at 540 eV. HSE06, DD-PBE0 and HISS are single points at those structures, at 510 eV. DD-PBE0 has 1/ε∞ = 0.294 of exact exchange, by the film's calculated ε∞, and HISS is a double range-separated hybrid. An even number of electrons was relaxed without spin, and then tested for a lower magnetic state in r²SCAN, but not in the hybrids. \"HSE06, relaxed\" is no single point, but has each structure converged again in HSE06. At each charge DFT relaxed starting structures about the site. Where a first round of those gave a form of the wanted sort, with an even number of electrons, a learned potential proposed more. The lowest form of that sort was taken, which needn't be the lowest in the cell. Where hops were searched, it then settled, step by step, into any lower minimum that it reaches with its charge kept, either over less than 0.2 eV or, if that minimum is no hop away, by a way no higher than its lowest hop. The film wasn't annealed about it. Only the neutral molecule was searched, whole or split into two hydroxyls. For those, each H in turn was also tried on every O within 6 Å of the chosen one, so they needn't be neighbours. The first starts lay within about 3.5 Å of the chosen O, and were followed wherever they relaxed to. No dispersion correction was added, which would lower a molecule's energy in the film. Its turning and rattling are treated as harmonic vibrations, which is crude in a wide void. A formation energy counts from the free molecule at rest. The edges are from a 2×2×2 mesh through Γ. Electrons that spread over more than a quarter of the atoms are the band's, and give no value. Atoms' charges and spins, lengths and harmonic wavenumbers are r²SCAN's, the last with all but the defect's own atoms held. A free energy adds the ideal gases, those atoms' modes and an O₂'s spin states, less the chosen O's three modes for each O of the film that those atoms include or replace, and no other change in the film's vibrations or edges. To see whether the glass itself had relaxed, each of r²SCAN's forms was undone and relaxed, which can miss a gain. A form one hop away wasn't, and may include one. It's the end of a hop that was recorded, and others may end lower. In, Ga and Zn count as bonded to O, F or N within 2.65, 2.35 and 2.5 Å, and to Cl within 0.35 more. Two anions are bonded within 2.1 Å, or 2.3 with Cl. A metal's count of O leaves out an added O₂. Its bond to O is broken or made if it passes that length by 0.15 Å on both sides. Coordinates are in Å from the middle of the defect's anions, or from the O that has most of a lone hole, as are a form's distances to the chosen site and to other forms. The film's change leaves out any atom that is added or taken out, with its bonds.", "film's_making": "The film is modelled by 8 cubic, periodic and stoichiometric cells of 174 atoms, with no surface and no hydrogen of their own. A learned potential cooled each from a melt, at 10 K/ps from 1,900 to 700 K, at no pressure. r²SCAN relaxed the cells to zero pressure, though a cube keeps a shear stress of about 1 GPa, and aged them: it put a vacancy (neutral, and +2) or a proton at each O, or a hydride beside each metal atom, relaxed, undid that and relaxed again, and kept any form that was over 0.04 eV lower with no O–O or metal–metal bond. A wider search can still find lower ones. A sputtered or ALD film isn't made so, and its structure may differ.", "known_errors": "At 30 sites of ten such defects in three compositions, r²SCAN's search was repeated with up to twice the starts and other random shakes. Of their 55 forms, 51 kept their energy within 0.05 eV. The other four differed by 0.3 to 0.5 eV (20 to 35% of r²SCAN's mean gap), two each way, so a search can miss a lower form. In cells four times as large, relaxed again in r²SCAN at the lower cutoff and with no new search, 55 formation energies moved by 0.13 eV, and 39 levels by 0.12 (root mean squares; both about 9% of that gap). Those of charged added O, of two holes and of two trapped electrons moved by up to 0.5. At the same structures, 16 r²SCAN levels differed in VASP by 0.04 eV, and 47 formation energies by 0.08 (root mean squares; 3 and 6% of that gap).", "lab_check": "No energy or level of this defect in an amorphous film was compared with a measurement, so those and their trends with composition are unchecked. In crystals, the enthalpies of making Zn(OH)₂, GaOOH and In(OH)₃ from their metals' oxides and water vapour were compared with measured ones, at 298 K and with r²SCAN's harmonic modes. HSE06's were 20% off (0.14 eV for each H₂O; a root mean square), within our bar of 0.2 eV, DD-PBE0's 19%, HISS's 18% and r²SCAN's 6%. HSE06's changes between metals were off by 97% of the measured changes (0.2 eV), which misses our bar of 50%, mostly as it binds GaOOH's water too weakly. The other hybrids' were about as far off, and r²SCAN's by 25%.", "cell": {"atoms": "In12 Ga48 Zn12 O102", "side_Å": 12.87, "film's_density_g/cm³": 5.53}, "site": "cell 4, site 124, an O that was chosen beside its cell's widest void", "cell's_gap_eV": {"r²SCAN": 1.89, "HSE06": 3.02, "DD-PBE0": 4.16, "HISS": 3.99, "HSE06, relaxed": 3.07}, "charges": [{"charge": "0", "starting_structures": "173", "it_is": "two hydroxyls", "its_anions": [{"atom": "O", "its_metals_(and_how_many_O_each_has)": "In at 2.10 Å (6 O), In at 2.20 Å (6 O)", "Bader_charge_e": -1.27}, {"atom": "O", "its_metals_(and_how_many_O_each_has)": "Zn at 1.97 Å (4 O), In at 2.16 Å (5 O)", "Bader_charge_e": -1.25}], "hydrogen": [{"nearest_O_Å": 0.977, "next_O_Å": 1.87, "between_those_O_Å": 2.83, "nearest_O's_metals": "In at 2.10 Å (6 O), In at 2.20 Å (6 O)", "other_H_Å": 2.322, "Bader_charge_e": 0.61}, {"nearest_O_Å": 0.975, "next_O_Å": 1.83, "between_those_O_Å": 2.74, "nearest_O's_metals": "Zn at 1.97 Å (4 O), In at 2.16 Å (5 O)", "other_H_Å": 2.322, "Bader_charge_e": 0.61}], "from_the_chosen_site_Å": 2.75, "film's_change": {"furthest_move": "O by 1.12 Å", "move_over_0.5_Å": "2 O and 1 Zn", "bonds_broken": "1 In–O and 1 Zn–O", "bonds_made": "1 Zn–O"}, "atoms_within_3.5_Å_xyz": "H -0.42 -0.27 0.18; O 1.05 0.81 0.33; O -1.05 -0.81 -0.33; H 0.96 1.32 1.16; O -0.57 1.70 -1.88; In 0.00 -1.68 -2.00; Zn -2.11 0.32 -1.53; In 2.62 -0.72 0.37; In 1.64 1.98 -1.31; O 1.68 -2.22 -0.81; O 1.43 -1.89 1.71; O 0.13 0.14 3.38; O 0.53 -0.24 -3.43", "its_own_atoms'_wavenumbers_cm⁻¹": [3553, 3482, 1004, 932, 806, 743, 459, 438, 372, 366, 293, 188], "formation_energy_eV": {"r²SCAN": -1.18, "HSE06": -0.95, "DD-PBE0": -1.01, "HISS": -1.17, "HSE06, relaxed": -0.96}, "to_add_for_a_free_energy_eV": {"against": "0.01 bar of H₂O", "100 °C": 0.87}, "lowest_form_of_the_other_sort": {"it_is": "a whole molecule", "its_anions": [{"atom": "O", "its_metals_(and_how_many_O_each_has)": "Zn at 2.18 Å (4 O)", "Bader_charge_e": -1.25}], "hydrogen": [{"nearest_O_Å": 1.037, "next_O_Å": 1.47, "between_those_O_Å": 2.48, "nearest_O's_metals": "Zn at 2.18 Å (4 O)", "other_H_Å": 1.593, "Bader_charge_e": 0.65}, {"nearest_O_Å": 0.97, "next_O_Å": 2.18, "between_those_O_Å": 2.86, "nearest_O's_metals": "Zn at 2.18 Å (4 O)", "other_H_Å": 1.593, "Bader_charge_e": 0.59}], "from_the_chosen_site_Å": 2.91, "film's_change": {"furthest_move": "Zn by 0.62 Å", "move_over_0.5_Å": "1 Zn and 1 O", "bonds_broken": "2 Zn–O", "bonds_made": "1 Zn–O"}, "atoms_within_3.5_Å_xyz": "O 0.00 0.00 0.00; H -0.24 -0.91 0.25; H 0.98 -0.06 -0.34; Zn -0.86 0.09 -2.00; O 2.16 -0.22 -1.21; O -2.62 0.48 0.11; Ga -1.76 1.99 0.70; Ga -0.56 -0.01 2.73; O -1.35 -1.51 2.02; O -0.25 2.93 0.16; O -0.64 -1.80 -2.25; O 1.27 -0.29 2.70; O 0.52 1.40 -2.63; O -1.21 1.68 2.46; Zn -2.99 -1.21 0.93; O 2.43 -2.31 0.92", "its_own_atoms'_wavenumbers_cm⁻¹": [3684, 2413, 1652, 1073, 722, 666, 336, 245, 204], "formation_energy_eV": {"r²SCAN": -0.78, "HSE06": -0.5, "DD-PBE0": -0.56, "HISS": -0.7, "HSE06, relaxed": -0.51}, "to_add_for_a_free_energy_eV": {"against": "0.01 bar of H₂O", "100 °C": 0.83}}}], "two_hydroxyls_over_the_whole_molecule_eV": {"r²SCAN": -0.41, "HSE06": -0.45, "DD-PBE0": -0.45, "HISS": -0.47, "HSE06, relaxed": -0.45}, "note_on_the_runs": "A run of rough relaxations has up to four, with the time of all and the steps of the longest.", "run_times": ["rough r²SCAN relaxations of a search, in our DFT code, 46 runs (174 to 177 atoms): 313 to 2,243 s each on 4 vCPUs (AMD EPYC, Intel Xeon).", "relaxations with a learned potential, and not DFT (177 atoms): 6 s on one shared H100.", "r²SCAN relaxation and single point, in our DFT code, 2 runs (177 atoms): 252 to 494 s each on 8 vCPUs (AMD EPYC, Intel Xeon).", "single points in HSE06, DD-PBE0, HISS, with the search for lower states, in our DFT code, 2 runs (177 atoms): 63 to 66 s each on one H100.", "HSE06 relaxation and single point, in our DFT code, 2 runs (177 atoms): 26 to 32 s each on one H100.", "r²SCAN force constants by finite differences, in our DFT code, 3 runs (174 to 177 atoms): 406 to 768 s each on 8 vCPUs (AMD EPYC, Intel Xeon).", "the molecule H₂O in each method, with its modes, in our DFT code (3 atoms): 141 s on 8 vCPUs (AMD EPYC).", "rough r²SCAN relaxations of a search, in our DFT code (174 atoms): 8 s on one H200.", "r²SCAN relaxation and single point, in our DFT code (174 atoms): 13 s on one H200.", "single points in HSE06, DD-PBE0, HISS, with the search for lower states, in our DFT code (174 atoms): 36 s on one H200.", "HSE06 relaxation and single point, in our DFT code (174 atoms): 19 s on one H200.", "single points in r²SCAN, HSE06, DD-PBE0, HISS, with the search for lower states, in our DFT code (174 atoms): 114 s on one H200.", "single points in HSE06, with the search for lower states, in our DFT code (174 atoms): 37 s on one H200."]}